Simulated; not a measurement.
{"formula": "Cs2KNiF6", "space_group": "I4/mmm", "property": "magnetic ground state among collinear orders", "method": {"name": "r²SCAN+U (U = 2.4 eV on Ni)", "program": "dft", "known_error": "On oxides and halides with a U in our tests, it told rightly whether a magnet has a net moment or is an antiferromagnet in 158 of 184, missed measured ordered moments by 0.3 μB on average, and gave an order to 10 of 11 that really have none. Its competing phases and elements may have used one too. Put on one zero, their energies agreed within 0.13 meV per atom in nine of ten, but about one magnetic run in fifty ended in another state."}, "notes": ["The moments are spins alone, and a site's is that within a sphere whose radius is about 0.4 of its atom's shortest bond.", "A label such as F2 counts that element's sites, in the structure's order.", "In our tests on five chlorides and bromides, the gap in r²SCAN with a U was up to 1.5 eV too narrow. We have tested no fluoride, whose gap may be several eV too narrow.", "With a U, an order of the d orbitals can distort a crystal far more than it really does."], "caution": "Some of these results are doubtful; see the notes after them.", "values": {"magnetic_order": "ferromagnetic", "kind_of_order_is_decided_in_this_method": false, "net_moment_μB_per_formula_unit": 1.0, "magnetisation_T": 0.066, "site_moments_μB": {"Ni": 0.9, "F2": 0.04, "F1": -0.04}, "list_of_orders": [{"order": "spins opposed in half of the Ni–Ni pairs at 6.28 Å and all at 6.37 Å", "energy_meV_per_magnetic_atom": 0.0}, {"order": "parallel spins", "energy_meV_per_magnetic_atom": 0}, {"order": "spins opposed in all of the Ni–Ni pairs at 6.28 Å and none at 6.37 Å", "energy_meV_per_magnetic_atom": 0.1}, {"order": "spins opposed in half of the Ni–Ni pairs at 6.28 Å and half at 6.37 Å", "energy_meV_per_magnetic_atom": 0.1}]}, "structure": {"cell": {"a": 6.368, "c": 8.756}, "sites": [["Cs", "4d", 0, 0.5, 0.25], ["K", "2a", 0, 0, 0], ["Ni", "2b", 0, 0, 0.5], ["F", "4e", 0, 0, 0.2954], ["F", "8h", 0.2854, 0.2854, 0]], "relaxed_in": "r²SCAN+U (U = 2.4 eV on Ni)", "starting_structure": "a calculated one from the Materials Project"}, "ground_state": {"method": "r²SCAN+U", "program": "dft", "energy_above_hull_meV_per_atom": 0}, "notes_on_the_results": {"notes": ["By their coarse meshes of k-points, the list's energies can be several meV off.", "The lowest orders that were compared lie within 1 meV per magnetic atom of each other, so in this method the crystal would order only below about 10 K, if at all, unless other pairs of spins couple more strongly.", "In a separate calculation of its elastic constants at 0 K, a strain lowered the structure's energy, so it came out mechanically unstable. These values are for it undistorted.", "The crystal's relaxation began in space group Fm-3m with 10 atoms in the primitive cell, and didn't keep that symmetry.", "The magnetic order is undecided, since the lowest states are too close to rank with confidence. One of them has opposed spins and no net moment, and the values are for another.", "This is the lowest state found from five collinear starts. The list's distances and energies, per Ni, are from rougher runs with fewer k-points, on the structure relaxed from parallel spins. With the full k-points, and relaxed only where that promised a gain, the best other state lies within 0.1 meV per Ni of it. In the rougher runs, an opposed order at +0.1 meV per Ni has a gap in r²SCAN+U that is 0.16 eV wider than parallel spins'. The list leaves out the state without moments, which lies at +1029.", "The electrons with a U may settle in several states, and this is the lowest that a search found in this cell. The orbitals with a U have less symmetry than the starting structure, and the atoms were free to follow. A run that starts from free atoms' orbitals, with high parallel spins, ends instead in a metal. That lies 11 meV per atom above the lowest state that a search of the orbitals finds, with both on a starting guess that a learned potential had relaxed and DFT hadn't."]}}